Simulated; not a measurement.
{"formula": "Mg8ZnN6", "space_group": "P6_3/mcm", "property": "Seebeck coefficient against doping and temperature", "of": {"carriers": "holes"}, "method": {"name": "Boltzmann equation at a constant relaxation time, on r²SCAN's bands with spin–orbit coupling", "program": "The DFT code and BoltzTraP2 26.3.1", "known_error": "In our only tests with gaps over 1 eV in r²SCAN, on three oxides and TiCoSb, whose gaps reach 2.2 eV, it fell short of all 14 measured coefficients, typically by a third. Our checks add no k-points between the lines that a note describes, so a value can occasionally be off by several times what they show, above all where many bands cross near an edge, as in a supercell."}, "notes": ["Each mass is that of one parabolic band with as many holes and the same conductivity or Seebeck coefficient.", "While one sign of carrier conducts, the coefficient depends on how the relaxation time changes with energy, and not on its length. The second set of values has scattering in proportion to the density of states, which in doped crystals missed measurements by more, nearly always falling short, and sometimes had the wrong sign.", "Doping only moves the Fermi level in the static crystal's bands, which is crude at 10²¹ per cm³. Phonon drag and polarons are left out, and whether the crystal can be so doped or so heated isn't calculated.", "The remaining notes are on the crystal's structure and ground state.", "The gap in r²SCAN is typically 20 to 30% too narrow, by our tests."], "caution": "Some of these results are doubtful; see the notes after them.", "structure": {"cell": {"a": 5.941, "c": 12.168}, "sites": [["Mg", "4c", "1/3", "2/3", 0.25], ["Mg", "12k", 0.3288, 0, 0.0796], ["Zn", "2a", 0, 0, 0.25], ["N", "2b", 0, 0, 0], ["N", "4d", "1/3", "2/3", 0], ["N", "6g", 0.3304, 0, 0.25]], "relaxed_in": "r²SCAN", "starting_structure": "a calculated one from the Alexandria database"}, "values": {"net_doping_per_cm3": [1e+18, 1e+19, 1e+20, 1e+21], "seebeck_coefficient_microvolt_per_K": {"300 K": [693, 495, 297, 106], "600 K": [754, 555, 357, 160], "900 K": [785, 587, 388, 190]}, "seebeck_coefficient_with_scattering_by_density_of_states_microvolt_per_K": {"300 K": [662, 465, 274, 100], "600 K": [740, 541, 344, 149], "900 K": [719, 572, 375, 176]}, "seebeck_coefficient_by_axis_microvolt_per_K": {"a": {"300 K": [693, 495, 297, 106], "600 K": [754, 555, 357, 159], "900 K": [784, 586, 388, 189]}, "c": {"300 K": [674, 477, 286, 138], "600 K": [800, 602, 406, 221], "900 K": [835, 668, 471, 276]}}, "conductivity_over_relaxation_time_1e18_per_ohm_m_s": {"300 K": [0.014, 0.14, 1.4, 15], "600 K": [0.014, 0.14, 1.4, 14], "900 K": [0.014, 0.14, 1.4, 13]}, "conductivity_over_relaxation_time_by_axis_1e18_per_ohm_m_s": {"a": {"300 K": [0.021, 0.21, 2.1, 22], "600 K": [0.021, 0.21, 2.1, 21], "900 K": [0.02, 0.2, 2.0, 20]}, "c": {"300 K": [0.00024, 0.0024, 0.023, 0.23], "600 K": [0.00027, 0.0027, 0.028, 0.31], "900 K": [0.00036, 0.0036, 0.036, 0.41]}}, "undoped_seebeck_coefficient_microvolt_per_K": {"900 K": -657}, "undoped_seebeck_coefficient_with_scattering_by_density_of_states_microvolt_per_K": {"900 K": -806}, "undoped_seebeck_coefficient_by_axis_microvolt_per_K": {"a": {"900 K": -561}, "c": {"900 K": -862}}, "undoped_conductivity_over_relaxation_time_1e18_per_ohm_m_s": {"900 K": 0.00088}, "undoped_conductivity_over_relaxation_time_by_axis_1e18_per_ohm_m_s": {"a": {"900 K": 0.0009}, "c": {"900 K": 0.00084}}, "undoped_carriers_of_each_sign_per_cm3": {"900 K": 6400000000000000.0}, "fermi_level_below_the_valence_band_top_eV": {"300 K": [-0.14, -0.08, -0.02, 0.07], "600 K": [-0.33, -0.21, -0.09, 0.06], "900 K": [-0.54, -0.36, -0.18, 0.02]}, "conductivity_mass_in_electron_masses": {"300 K": [2.0, 2.0, 2.0, 1.9], "600 K": [2.0, 2.0, 2.0, 2.0], "900 K": [2.0, 2.0, 2.1, 2.1]}, "seebeck_mass_in_electron_masses": {"300 K": [4.7, 4.7, 4.6, 3.9], "600 K": [3.8, 3.8, 3.7, 3.3], "900 K": [3.2, 3.2, 3.2, 2.9]}, "highest_power_factor_over_relaxation_time_1e10_W_per_m_K2_s": {"300 K": 19, "600 K": 36, "900 K": 48}, "doping_at_that_power_factor_per_cm3": {"300 K": 5e+20, "600 K": 9e+20, "900 K": 1e+21}, "seebeck_coefficient_at_that_power_factor_microvolt_per_K": {"300 K": 165, "600 K": 173, "900 K": 190}, "gap_of_these_bands_eV": 1.52}, "ground_state": {"method": "r²SCAN", "program": "dft", "energy_above_hull_meV_per_atom": 51, "magnetic_order": "none"}, "notes_on_the_results": {"notes": ["The bands have a gap of 1.52 eV, against a gap of 1.53 eV without spin–orbit coupling.", "The sums count the calculated bands' states within 1.2 eV of the band edges, with BoltzTraP2's limit on the Fermi function's argument (fd._FD_XMAX) set to 60. For the second set, our script finds the mean squared velocity at each energy in bins of 0.005 meV, on up to eight randomly shifted k-meshes.", "BoltzTraP2 interpolated the bands from 126 k-points that symmetry leaves distinct, and misses further points near the edges by about 1 meV. The crystal's lattice planes lie up to 12.2 Å apart, so each k-point near a band edge was put on a line of 12 across the zone, at right angles to those planes. As a check, the sums were repeated with lines of half as many, and with a Fourier series that is smoother from one line to the next, each time with other random shifts. That changes the given tables of Seebeck coefficients and conductivities by 3% or less, with a coefficient's size taken as at least 86 μV/K and at most 500.", "At 900 K and light doping, the undoped crystal's own electrons and holes shrink the second set's values. Those values then hang on the gap.", "The undoped values hang on the gap, and the coefficient above all on the assumption that electrons and holes have the same relaxation time. At 900 K they hold only for a perfect crystal, since a real one's defects can outnumber so few carriers. At 300 and 600 K so few carriers cross the gap that they aren't given.", "The values without an axis are for grains of all orientations side by side. It can conduct under 5% as well along c as it does at best, so the coefficient there is of little use.", "The highest power factor is sought among the dopings of 10¹⁷ to 10²¹ per cm³ that give the coefficient the carriers' own sign, and leave the Fermi level within 0.5 eV of the gap. At 900 K it is still rising at one of those limits."]}, "run_times": {"this_property": ["r²SCAN+SOC single point with band energies, 3 runs (30 atoms, 32 k-points): from 17 s (bands at 16 k-points) to 28 s (bands at 45 k-points) on 16 vCPUs (Intel Xeon), summing to 72 s.", "r²SCAN+SOC single point with band energies (30 atoms, 32 k-points, bands at 67 k-points): 48 s on 16 vCPUs (Intel Xeon).", "BoltzTraP2, band interpolation and Boltzmann transport, 3 runs (30 atoms, 13 bands): from 9 s to 16 s (both of those: 126 irreducible k-points) on 4 vCPUs (AMD EPYC), summing to 34 s.", "Together these used 34 vCPU-minutes."]}}